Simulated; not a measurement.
{"formula": "Ba13Nb14O42", "space_group": "P-1", "property": "Bader charges", "method": {"name": "r²SCAN, with Bader's analysis of the density", "program": "our DFT code", "known_error": "In our tests on over 100 crystals, our DFT code's and VASP's mean charges of an element differed by 0.01 e in the median, and by about 0.3 e at most, in perchlorates, where our DFT code's match a calculation with all the electrons."}, "notes": ["A Bader charge is not an oxidation state: in a salt it's usually smaller, and in an alloy it also counts how the atoms share the space.", "Our own script averages the atoms' charges, and gives any maximum of the density on a bond between two like atoms of a non-metal or metalloid to those atoms.", "Electrons between the atoms, as in an electride, count as an atom's unless the density has a maximum there."], "values": {"mean_charges_e": {"Ba": 1.57, "Nb": 2.53, "O": -1.33}, "mean_basin_volumes_Å3": {"Ba": 21.1, "Nb": 9.9, "O": 12.8}}, "structure": {"cell": {"a": 9.135, "b": 10.01, "c": 11.557, "alpha": 73.25, "beta": 71.56, "gamma": 89.99}, "sites": [["Ba", "1a", 0, 0, 0], ["Ba", "2i", 0.1408, 0.2816, 0.1482], ["Ba", "2i", 0.1416, 0.2826, 0.6403], ["Ba", "2i", 0.2849, 0.5713, 0.2863], ["Ba", "2i", 0.2863, 0.572, 0.785], ["Ba", "2i", 0.4233, 0.8592, 0.4297], ["Ba", "2i", 0.4277, 0.8578, 0.9283], ["Nb", "1e", 0.5, 0.5, 0], ["Nb", "1h", 0.5, 0.5, 0.5], ["Nb", "2i", 0.0703, 0.6468, 0.5705], ["Nb", "2i", 0.071, 0.6429, 0.0718], ["Nb", "2i", 0.211, 0.9295, 0.2184], ["Nb", "2i", 0.2122, 0.9294, 0.7111], ["Nb", "2i", 0.3533, 0.2114, 0.359], ["Nb", "2i", 0.3572, 0.2134, 0.8572], ["O", "1c", 0, 0.5, 0], ["O", "1g", 0, 0.5, 0.5], ["O", "2i", 0.0001, 0.4999, 0.2499], ["O", "2i", 0.0004, 1.0001, 0.7533], ["O", "2i", 0.1425, 0.7857, 0.1432], ["O", "2i", 0.143, 0.2853, 0.8928], ["O", "2i", 0.1426, 0.7855, 0.8928], ["O", "2i", 0.1454, 0.29, 0.3913], ["O", "2i", 0.1446, 0.7825, 0.3913], ["O", "2i", 0.1452, 0.7822, 0.6449], ["O", "2i", 0.2854, 0.0715, 0.036], ["O", "2i", 0.2858, 0.0714, 0.7857], ["O", "2i", 0.2857, 0.5713, 0.0358], ["O", "2i", 0.2858, 0.5712, 0.5356], ["O", "2i", 0.2899, 0.0723, 0.2827], ["O", "2i", 0.2904, 0.0723, 0.5361], ["O", "2i", 0.4286, 0.3569, 0.1784], ["O", "2i", 0.4289, 0.3572, 0.4286], ["O", "2i", 0.4285, 0.3569, 0.9286], ["O", "2i", 0.4286, 0.357, 0.6787], ["O", "2i", 0.4285, 0.857, 0.6786], ["O", "2i", 0.4285, 0.8575, 0.1786]], "relaxed_in": "r²SCAN", "starting_structure": "a calculated one from the Materials Project"}, "ground_state": {"method": "r²SCAN", "program": "our DFT code", "energy_above_hull_meV_per_atom": 0, "magnetic_order": "none"}, "run_times": {"this_property": ["Our DFT code, r²SCAN single point with Bader charges (69 atoms, 96 k-points): 3.0 min on 16 vCPUs (AMD EPYC)."]}}